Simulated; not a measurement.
{"material": "amorphous Nb₀.₈Ti₀.₂O₂.₄ on Si", "family": "amorphous insulators on silicon, germanium and other cubic channels", "design": {"channel": "Si", "host": "Nb", "guest": "Ti", "share": 0.2, "nitrogen": 0}, "what": "one cell of amorphous Nb₀.₈Ti₀.₂O₂.₄", "formula": "Nb24Ti6O72", "method": "Quenched from the melt with the learned potential PET-MAD, which also gave the vibrations, and relaxed with its cell in r²SCAN (our DFT code). The gap with vibrations is from one snapshot, so its difference from the gap at rest is noisy. A gap is at Γ. It passes over one filled level for every 20 anions, and up to as many empty ones that are spread over fewer than ten atoms. Our DFT code is version 0.2.0, and VASP is version 6.6.1, in our patched build r10. PET-MAD gives forces in two ways, as the gradient of its energy and by a quicker direct prediction, which needn't agree with it. This cell was quenched with the gradient, and the glasses in the method's own check against measurements with the direct forces. The optical permittivity is from r²SCAN in VASP.", "check_against_measurements": {"summary": "This method failed its check, against internal photoemission from one group on 12 channels and photoemission from seven groups on silicon. Between channels, a change in the insulator's conduction edge over the channel's valence edge was 0.68 eV off (root mean square), where 0.5 was allowed and predicting no change gives 0.70. A change of insulator was 0.69 eV off for electrons, against 0.64, and 0.87 for holes, against 0.92. Without silica, both were about twice as far off as predicting no change. Against internal photoemission, the conduction edges of insulators other than silica lay 0.5 eV too low on silicon, on average, and 0.5 eV too high on germanium. Barriers for holes were 0.7 eV too high on average, and Al₂O₃'s and HfO₂'s on silicon 0.9 to 2.3 eV too high. Nine of the alloy channels weren't compared, SiGe among them. The channel's gap, which the barrier for electrons subtracts, is unchecked, as are the density, the permittivity and the bonds.", "properties": {}}, "caveats": ["By our own rule, a cell is partly crystallised if its cations' strongest Bragg peak is over half a perfect crystal's. Glassy ones have 0.15 to 0.4 of it, and some lie between.", "The hybrid's gaps of these glasses can miss those of real films by about 2 eV either way. Silica's is 9.9 eV against a measured 8.9 (Afanas'ev and Stesmans, 2000)."], "quench_ps": 13.8, "partly_crystallised": false, "density_g_cm3": 3.673, "optical_permittivity_zz": 4.12, "gap_ev": {"r2scan": 3.568, "hse06": 4.63, "dielectric_dependent_pbe0": 5.328, "dielectric_dependent_pbe0_with_vibrations": 4.885}, "cations": {"Nb": {"anions_around": 5.375, "median_bond_angstrom": 1.93}, "Ti": {"anions_around": 5.0, "median_bond_angstrom": 1.885}}, "largest_force_left_ev_angstrom": 0.048, "structure_from_learned_potential": {"lattice_angstrom": [[11.865, 0.0, 0.0], [0.0, 11.865, 0.0], [0.0, 0.0, 11.865]], "sites_fractional": [["Nb", 0.6058, 0.0706, 0.2772], ["Nb", 0.7037, 0.2107, 0.5361], ["O", 0.569, 0.2247, 0.2458], ["O", 0.0285, 0.3599, 0.6606], ["Ti", 0.0444, 0.4025, 0.2722], ["O", 0.7392, 0.3418, 0.8109], ["O", 0.9851, 0.3203, 0.3958], ["Nb", 0.8825, 0.6704, 0.8553], ["O", 0.5763, 0.5588, 0.5573], ["O", 0.5287, 0.676, 0.7631], ["Nb", 0.9675, 0.3266, 0.0378], ["O", 0.5811, 0.0777, 0.089], ["O", 0.1881, 0.431, 0.2974], ["O", 0.2119, 0.743, 0.7115], ["Ti", 0.602, 0.3147, 0.8765], ["Nb", 0.8777, 0.7837, 0.577], ["O", 0.762, 0.6369, 0.177], ["O", 0.2501, 0.0211, 0.341], ["O", 0.1817, 0.8638, 0.1882], ["O", 0.0072, 0.1798, 0.9856], ["Nb", 0.6001, 0.7259, 0.6251], ["O", 0.9678, 0.5374, 0.3058], ["O", 0.8524, 0.7833, 0.7561], ["O", 0.6451, 0.865, 0.6829], ["O", 0.0071, 0.2543, 0.2009], ["O", 0.8629, 0.1536, 0.4719], ["O", 0.5285, 0.6198, 0.3426], ["O", 0.4663, 0.0038, 0.2818], ["Nb", 0.4117, 0.7126, 0.3905], ["O", 0.5144, 0.7768, 0.5051], ["Ti", 0.9574, 0.0369, 0.9672], ["Nb", 0.8794, 0.3916, 0.7478], ["O", 0.8412, 0.2936, 0.6172], ["Nb", 0.4272, 0.1928, 0.6879], ["Ti", 0.1899, 0.6531, 0.8292], ["O", 0.7507, 0.5665, 0.3945], ["O", 0.2304, 0.4306, 0.5521], ["O", 0.0035, 0.1215, 0.6836], ["O", 0.7475, 0.5896, 0.9117], ["Ti", 0.1891, 0.3733, 0.6988], ["Nb", 0.6837, 0.9775, 0.0464], ["O", 0.6468, 0.4398, 0.2458], ["O", 0.6831, 0.3473, 0.4597], ["O", 0.853, 0.9318, 0.5972], ["Nb", 0.8566, 0.6433, 0.3097], ["O", 0.7275, 0.1046, 0.676], ["O", 0.3189, 0.0891, 0.7593], ["O", 0.8706, 0.5433, 0.7324], ["O", 0.1629, 0.2502, 0.8091], ["O", 0.8648, 0.7611, 0.4201], ["Nb", 0.1829, 0.9121, 0.0166], ["O", 0.373, 0.1154, 0.5483], ["Nb", 0.1697, 0.8277, 0.5725], ["Nb", 0.7619, 0.9736, 0.7444], ["O", 0.5622, 0.232, 0.6047], ["O", 0.0276, 0.7434, 0.5975], ["Nb", 0.6786, 0.3138, 0.1736], ["O", 0.2973, 0.7919, 0.4959], ["O", 0.7052, 0.9648, 0.2201], ["Nb", 0.2985, 0.4291, 0.4151], ["O", 0.3144, 0.9803, 0.0795], ["O", 0.3323, 0.6089, 0.8962], ["O", 0.2066, 0.7814, 0.9461], ["O", 0.7871, 0.2021, 0.2564], ["O", 0.9538, 0.7649, 0.2268], ["O", 0.9574, 0.3841, 0.886], ["O", 0.0703, 0.1321, 0.4404], ["Nb", 0.9949, 0.2193, 0.565], ["O", 0.5236, 0.1976, 0.8212], ["Nb", 0.6038, 0.4902, 0.4225], ["O", 0.1745, 0.9754, 0.6173], ["O", 0.6334, 0.8214, 0.0512], ["O", 0.8261, 0.0498, 0.0436], ["O", 0.6775, 0.9783, 0.8818], ["O", 0.0373, 0.6506, 0.8715], ["O", 0.8237, 0.3468, 0.0886], ["O", 0.0896, 0.8537, 0.4158], ["O", 0.4563, 0.4136, 0.4102], ["O", 0.8945, 0.9969, 0.8333], ["O", 0.1328, 0.0104, 0.8875], ["Nb", 0.241, 0.1319, 0.4607], ["Nb", 0.9301, 0.1716, 0.3196], ["Nb", 0.1621, 0.1062, 0.7556], ["O", 0.311, 0.5909, 0.397], ["O", 0.6498, 0.1014, 0.43], ["O", 0.1739, 0.2104, 0.6001], ["O", 0.0499, 0.4359, 0.1099], ["O", 0.7476, 0.6867, 0.5925], ["O", 0.3806, 0.8012, 0.2678], ["O", 0.8438, 0.757, 0.9864], ["Nb", 0.0434, 0.8809, 0.2703], ["Nb", 0.4822, 0.5846, 0.8819], ["O", 0.1843, 0.5035, 0.7715], ["O", 0.2811, 0.2596, 0.3889], ["Nb", 0.7062, 0.6826, 0.0397], ["O", 0.5533, 0.615, 0.0175], ["Ti", 0.3291, 0.9454, 0.2328], ["O", 0.6105, 0.3163, 0.0277], ["O", 0.3497, 0.322, 0.7009], ["O", 0.9642, 0.021, 0.2744], ["O", 0.5119, 0.4366, 0.8452], ["O", 0.0291, 0.9344, 0.0638]]}, "structure_after_r2scan": {"lattice_angstrom": [[11.92, 0.062, -0.068], [0.062, 11.853, -0.154], [-0.068, -0.154, 11.743]], "sites_fractional": [["Nb", 0.6133, 0.0732, 0.2852], ["Nb", 0.7042, 0.2111, 0.5452], ["O", 0.5574, 0.2257, 0.2632], ["O", 0.0269, 0.3603, 0.6609], ["Ti", 0.03, 0.4039, 0.2831], ["O", 0.7385, 0.3472, 0.8134], ["O", 0.9726, 0.3184, 0.4024], ["Nb", 0.8836, 0.6793, 0.8572], ["O", 0.5792, 0.5587, 0.5549], ["O", 0.5314, 0.6837, 0.76], ["Nb", 0.9512, 0.3175, 0.0445], ["O", 0.6165, 0.1069, 0.097], ["O", 0.1768, 0.4253, 0.2966], ["O", 0.2067, 0.7402, 0.7035], ["Ti", 0.6, 0.3209, 0.8757], ["Nb", 0.8763, 0.7884, 0.575], ["O", 0.7638, 0.6381, 0.174], ["O", 0.2556, 0.0174, 0.3397], ["O", 0.1921, 0.8605, 0.1828], ["O", 0.0138, 0.1773, 0.9897], ["Nb", 0.6051, 0.726, 0.6222], ["O", 0.9666, 0.5433, 0.3314], ["O", 0.8539, 0.7904, 0.7562], ["O", 0.6514, 0.868, 0.6784], ["O", 0.9956, 0.2521, 0.2045], ["O", 0.8633, 0.1481, 0.4742], ["O", 0.5247, 0.6108, 0.3365], ["O", 0.4752, 0.0044, 0.2778], ["Nb", 0.4132, 0.7084, 0.3866], ["O", 0.5183, 0.7739, 0.5005], ["Ti", 0.9707, 0.0331, 0.9666], ["Nb", 0.8789, 0.3933, 0.7533], ["O", 0.8414, 0.2918, 0.6209], ["Nb", 0.4265, 0.1934, 0.6892], ["Ti", 0.189, 0.655, 0.8235], ["O", 0.7447, 0.5684, 0.3909], ["O", 0.2298, 0.4291, 0.5496], ["O", 0.0048, 0.1233, 0.6855], ["O", 0.745, 0.6004, 0.9068], ["Ti", 0.187, 0.3715, 0.6973], ["Nb", 0.6976, 0.9826, 0.0529], ["O", 0.6521, 0.4273, 0.2459], ["O", 0.6827, 0.345, 0.4647], ["O", 0.8588, 0.938, 0.5992], ["Nb", 0.8513, 0.6452, 0.3132], ["O", 0.7286, 0.1087, 0.6836], ["O", 0.3196, 0.0933, 0.7618], ["O", 0.8748, 0.5453, 0.7399], ["O", 0.1619, 0.2523, 0.8106], ["O", 0.8518, 0.7722, 0.4149], ["Nb", 0.1948, 0.9116, 0.015], ["O", 0.3723, 0.1166, 0.5479], ["Nb", 0.169, 0.8283, 0.5646], ["Nb", 0.765, 0.9754, 0.7463], ["O", 0.5622, 0.2341, 0.6084], ["O", 0.0247, 0.7452, 0.5854], ["Nb", 0.659, 0.2976, 0.1679], ["O", 0.2994, 0.7917, 0.494], ["O", 0.7044, 0.9578, 0.2229], ["Nb", 0.2943, 0.4292, 0.4109], ["O", 0.3256, 0.9793, 0.0787], ["O", 0.3345, 0.6071, 0.8856], ["O", 0.2194, 0.7824, 0.9392], ["O", 0.7755, 0.1885, 0.261], ["O", 0.9616, 0.7581, 0.2254], ["O", 0.9544, 0.3769, 0.8919], ["O", 0.0709, 0.1339, 0.4353], ["Nb", 0.9952, 0.2188, 0.5654], ["O", 0.5242, 0.2, 0.824], ["Nb", 0.602, 0.4834, 0.4193], ["O", 0.1746, 0.9749, 0.6182], ["O", 0.6329, 0.8302, 0.0472], ["O", 0.843, 0.035, 0.0514], ["O", 0.687, 0.9813, 0.8865], ["O", 0.0385, 0.6602, 0.8729], ["O", 0.8031, 0.3056, 0.0731], ["O", 0.0941, 0.855, 0.4083], ["O", 0.4529, 0.4128, 0.408], ["O", 0.9008, 0.0001, 0.8333], ["O", 0.1371, 0.0104, 0.8888], ["Nb", 0.2408, 0.1323, 0.4572], ["Nb", 0.9222, 0.1649, 0.3201], ["Nb", 0.1628, 0.107, 0.7561], ["O", 0.3092, 0.5891, 0.3913], ["O", 0.6532, 0.0945, 0.4407], ["O", 0.1725, 0.211, 0.5999], ["O", 0.0048, 0.4424, 0.1255], ["O", 0.7526, 0.6842, 0.5919], ["O", 0.3897, 0.7976, 0.263], ["O", 0.8425, 0.7647, 0.9903], ["Nb", 0.048, 0.8773, 0.2596], ["Nb", 0.484, 0.5894, 0.8745], ["O", 0.1795, 0.5043, 0.769], ["O", 0.2806, 0.2571, 0.3861], ["Nb", 0.7033, 0.6895, 0.0389], ["O", 0.552, 0.6221, 0.0138], ["Ti", 0.3388, 0.9422, 0.2321], ["O", 0.5852, 0.3322, 0.0282], ["O", 0.3472, 0.3216, 0.7039], ["O", 0.9625, 0.0158, 0.2721], ["O", 0.516, 0.4419, 0.8297], ["O", 0.0406, 0.9293, 0.064]]}, "run_times": ["r²SCAN and HSE06 on the channel's crystal in our DFT code (8 atoms): 26 s on 16 vCPUs (Intel Xeon).", "melt and quench of the insulator on the channel with PET-MAD, 10 runs (223 atoms): 763 to 1,751 s each on 16 vCPUs (AMD EPYC, Intel Xeon).", "r²SCAN relaxation of the stack in our DFT code, 10 runs (223 atoms): 182 to 575 s each on 16 vCPUs (AMD EPYC, Intel Xeon).", "melt, quench and vibrations of the glass with PET-MAD, on its energy's gradient, 6 runs (102 atoms): 1,622 to 1,742 s each on 4 vCPUs (Intel Xeon).", "r²SCAN relaxation of the glass in our DFT code, 6 runs (102 atoms): 214 to 2,895 s each on 16 vCPUs (AMD EPYC, Intel Xeon).", "levels of the glass in our DFT code, once with HSE06 and twice with dielectric-dependent PBE0, 6 runs (102 atoms): 273 to 605 s each on 16 vCPUs (AMD EPYC, Intel Xeon)."]}